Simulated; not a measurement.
{"formula": "CuAu8In2", "space_group": "Immm", "property": "electric field gradients and quadrupole couplings", "method": {"name": "r²SCAN", "program": "dft", "known_error": "These runs use's own PAW data, which differ from the ground state's."}, "notes": ["The gradients are for atoms at rest. Vzz is the tensor's principal value of largest size. A coupling is the size of eQVzz/h, for the isotope's tabulated quadrupole moment Q (Stone, IAEA, INDC(NDS)-0833, 2021). A site's number counts its element's sites in the structure's order.", "Spin–orbit coupling is left out, which can move the gradients at and beside Au and In. In our tests it moved some heavy elements' by next to nothing, and Bi's in Bi₂Se₃ by over half."], "caution": "Some of these results are doubtful; see the notes after them.", "values": {"sites": {"Cu": {"Vzz_1e21_V_per_m2": -0.71, "asymmetry": 0.23, "isotope": "63Cu", "quadrupole_coupling_size_MHz": 3.79, "highest_NQR_line_MHz": 1.91}, "Au1": {"Vzz_1e21_V_per_m2": 8.2, "asymmetry": 0.23, "Vzz_axis": "along b", "isotope": "197Au", "quadrupole_coupling_size_MHz": 108, "highest_NQR_line_MHz": 54.7}, "Au2": {"Vzz_1e21_V_per_m2": 7.54, "asymmetry": 0.71, "Vzz_axis": "along a", "isotope": "197Au", "quadrupole_coupling_size_MHz": 99.7, "highest_NQR_line_MHz": 53.9}, "Au3": {"Vzz_1e21_V_per_m2": 10.4, "asymmetry": 0.42, "Vzz_axis": "at 78° to its shortest bond (to Cu)", "isotope": "197Au", "quadrupole_coupling_size_MHz": 137, "highest_NQR_line_MHz": 70.5}, "In": {"Vzz_1e21_V_per_m2": -6.03, "asymmetry": 0.56, "isotope": "115In", "quadrupole_coupling_size_MHz": 113, "highest_NQR_line_MHz": 18.3}}}, "structure": {"cell": {"a": 4.076, "b": 8.141, "c": 12.256}, "sites": [["Cu", "2a", 0, 0, 0], ["Au", "4h", 0, 0.272, 0.5], ["Au", "4j", 0.5, 0, 0.1776], ["Au", "8l", 0, 0.2486, 0.1586], ["In", "4i", 0, 0, 0.3566]], "relaxed_in": "r²SCAN", "starting_structure": "a calculated one from the Alexandria database"}, "ground_state": {"method": "r²SCAN", "program": "dft", "energy_above_hull_meV_per_atom": 14, "magnetic_order": "none"}, "notes_on_the_results": {"notes": ["By Löwdin's projections in the DFT code, Au1's d orbitals hold 9.71 electrons, and dxy + dx²−y² − (dxz + dyz)/2 − dz² is +0.01, with z along the axis of Vzz; Au2's d orbitals hold 9.74 electrons, and dxy + dx²−y² − (dxz + dyz)/2 − dz² is 0.00, with z along the axis of Vzz; Au3's d orbitals hold 9.73 electrons, and dxy + dx²−y² − (dxz + dyz)/2 − dz² is 0.00, with z along the axis of Vzz. These counts move charge from anions to cations, so they compare only between sites with like neighbours, and to about 0.03 electron. A positive imbalance makes Vzz more positive, but uneven p orbitals, which aren't counted, often outweigh it.", "The gradient at Au1, Au2 and Au3 is less sure than the known error says. Those of linear gold(I) were 11 to 38% too small, and those of square-planar gold(III) up to 1.9 mm/s off, most of all where the measured one is near zero.", "At Cu and In, a coarser mesh of k-points may change the gradient by up to a quarter, or by 0.04 × 10²¹ V/m² where it is small.", "The remaining notes are on the crystal's structure and ground state.", "The crystal's relaxation moved far from the starting structure."]}, "run_times": {"this_property": ["r²SCAN single point with electric field gradients (11 atoms, 1,080 k-points): 67 s on 4 vCPUs (Intel Xeon).", "r²SCAN single point with electric field gradients on a coarser k-mesh as a check (11 atoms, 432 k-points): 51 s on 4 vCPUs (Intel Xeon).", "r²SCAN single point (11 atoms, 432 k-points): 81 s on 4 vCPUs (Intel Xeon).", "Together these used 13 vCPU-minutes."]}}